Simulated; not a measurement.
{"formula": "LiPbUCl6", "space_group": "P-31c", "property": "orbital make-up of the electronic states", "method": {"name": "r²SCAN+U (U = 1 eV on uranium), with Löwdin's projections of the states", "program": "dft", "known_error": "We haven't tested it with a U on an f shell, and without a U another choice of orbitals often changes a share by 10 to 60% of itself, and typically moves a centre by 0.1 eV, or by 0.3 for an early metal's d and 0.7 for a metal's p."}, "notes": ["The DFT code projects the states on free atoms' orbitals, made orthogonal by Löwdin's method, and our own script averages over energy, so counts and shares are approximate.", "A shell's centre is the mean energy of the middle 80% of its filled states, over all its element's atoms, and its marks are the means around their 10% and 90% points. Its count includes its share of the bonds, so a formally empty shell has one too.", "Energies are from the valence-band top, and states are counted down to −12 eV, or −17 for Pb 6s, Pb 6p, U 6d and Cl 3p. A shell may have gaps between its marks, so its centre is a mean and needn't be a level. Weight in a distant band can pull a mark far out, and the centre too.", "The U lowers the filled states of the shell that it acts on and raises the empty ones, so these figures depend on its size.", "In reality the 5f states of U are much changed by spin–orbit coupling and by correlation, which are left out, so their figures are only a rough guide.", "The shares of the highest filled and the lowest empty state are means over any states that are degenerate with them. Those within 0.3 eV can differ, since a flatter band nearby can outweigh that state.", "The rest of the states lies in shells that aren't named, such as most elements' outer s, or in no orbital, as between the atoms. Most metals' empty p shells aren't projected on, so their neighbours' counts and shares take in part of that weight.", "The d shell of U is wide enough to take in part of the neighbours' states, so its weight in the filled states can be too high.", "These states are calculated without spin–orbit coupling, which would split Pb 6p.", "The remaining notes are on the crystal's structure and ground state.", "The ground state's moments on uranium are the spins alone, without the orbital moments that spin–orbit coupling brings. The real moments on uranium, and their order, may be quite different, or they may vanish.", "In our tests on UO₂, CeO₂ and CeF₃, the gap in r²SCAN+U was about 1 to 3 eV too narrow (against the measured gaps in Chen and Kaltsoyannis, J. Phys. Chem. C 126, 11426, 2022; Lukens et al., Chemical Science, 2023; and Itoh et al., Journal of Luminescence, 2009).", "With spin–orbit coupling a gap in r²SCAN+U is usually too narrow, so it needn't be nearer the real one than the gap without.", "r²SCAN+U can choose the wrong magnetic order, or give one to a crystal that really has none."], "caution": "The crystal's structure or ground state is in some doubt; see the notes after the results.", "values": {"filled_shells": {"Pb 6s": {"electrons_per_atom": 2.0, "centre_eV": -8.27, "lower_mark_eV": -9.5, "upper_mark_eV": -2.9}, "Pb 6p": {"electrons_per_atom": 1.1, "centre_eV": null, "lower_mark_eV": null, "upper_mark_eV": -4.1}, "U 6d": {"electrons_per_atom": 1.6, "centre_eV": null, "lower_mark_eV": null, "upper_mark_eV": -3.7}, "U 5f": {"electrons_per_atom": 3.2, "centre_eV": -0.1, "lower_mark_eV": -2.1, "upper_mark_eV": 0.0}, "Cl 3p": {"electrons_per_atom": 5.5, "centre_eV": -4.09, "lower_mark_eV": -5.2, "upper_mark_eV": -3.2}}, "shares_within_0.3_eV_of_the_valence_band_top_percent": {"U 5f": 96, "Cl 3p": 3, "Pb 6p": 1}, "shares_within_0.3_eV_of_the_conduction_band_bottom_percent": {"Pb 6p": 51, "U 6d": 22, "U 5f": 11, "Cl 3p": 6, "the rest": 10}, "shares_of_the_highest_filled_state_percent": {"U 5f": 94, "Cl 3p": 4, "the rest": 1}, "shares_of_the_lowest_empty_state_percent": {"Pb 6p": 53, "U 6d": 34, "Cl 3p": 4, "the rest": 9}, "other_spins_edge_below_the_valence_band_top_eV": 2.48, "other_spins_edge_above_the_conduction_band_bottom_eV": 0.2, "top_and_bottom_have_opposite_spins": false}, "structure": {"cell": {"a": 6.848, "c": 12.58}, "sites": [["Li", "2c", "1/3", "2/3", 0.25], ["Pb", "2b", 0, 0, 0], ["U", "2d", "2/3", "1/3", 0.25], ["Cl", "12i", 0.0194, 0.3605, 0.1306]], "relaxed_in": "r²SCAN+U (U = 1 eV on uranium)", "starting_structure": "a calculated one from the Alexandria database"}, "ground_state": {"method": "r²SCAN+U", "program": "dft", "energy_above_hull_meV_per_atom": 53, "magnetic_order": "ferromagnetic", "kind_of_order_is_decided_in_this_method": false}, "notes_on_the_results": {"notes": ["Part of Pb 6p lies far down, among the s bands, which pull its lower mark down to −16.1 eV, and can pull its centre too, which comes out at −6.34 eV, so neither is given as a value.", "Part of U 6d lies far down, among the s bands, which pull its lower mark down to −16.4 eV, and can pull its centre too, which comes out at −6.72 eV, so neither is given as a value.", "The remaining notes are on the crystal's structure and ground state.", "The magnetic order is undecided, since the lowest states are too close to rank with confidence.", "The gap depends on the order: in r²SCAN+U and on the same k-points, another state, with opposed spins and no net moment, has a gap that is 0.12 eV wider.", "The electrons with a U may settle in several states, and this is the lowest that a search found in this cell."]}, "run_times": {"this_property": ["r²SCAN+U single point with density of states (18 atoms, 75 k-points, 500-point k-mesh for the density of states, spin-polarised): 76 s on 16 vCPUs (Intel Xeon)."]}}